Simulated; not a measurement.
{"formula": "BaSr2CuF8", "space_group": "P-1", "property": "Bader charges", "method": {"name": "r²SCAN+U (U = 3 eV on Cu), with Bader's analysis of the density", "program": "our DFT code", "known_error": "In our tests on over 100 crystals, our DFT code's and VASP's mean charges of an element differed by 0.01 e in the median, and by about 0.3 e at most, in perchlorates, where our DFT code's match a calculation with all the electrons."}, "notes": ["Sites are numbered by element in the order of the structure's list, and are given only where an element's atoms differ by 0.05 e or more.", "A Bader charge is not an oxidation state: in a salt it's usually smaller, and in an alloy it also counts how the atoms share the space.", "Our own script averages the atoms' charges, and gives any maximum of the density on a bond between two like atoms of a non-metal or metalloid to those atoms.", "The remaining notes are on the crystal's structure and ground state.", "In our tests on five chlorides and bromides, the gap in r²SCAN with a U was up to 1.5 eV too narrow. We have tested no fluoride, whose gap may be several eV too narrow.", "r²SCAN+U can choose the wrong magnetic order, or give one to a crystal that really has none."], "caution": "The crystal's structure or ground state is in some doubt; see the notes after the results.", "values": {"mean_charges_e": {"Ba": 1.71, "Sr": 1.72, "Cu": 1.4, "F": -0.82}, "charges_of_unlike_sites_e": {"F1": -0.85, "F2": -0.79, "F3": -0.79, "F4": -0.85}, "mean_basin_volumes_Å3": {"Ba": 23.5, "Sr": 16.9, "Cu": 11.5, "F": 15.7}}, "structure": {"cell": {"a": 4.214, "b": 5.772, "c": 8.129, "alpha": 83.69, "beta": 87.86, "gamma": 84.04}, "sites": [["Ba", "1a", 0, 0, 0], ["Sr", "2i", 0.4884, 0.4734, 0.2637], ["Cu", "1b", 0, 0, 0.5], ["F", "2i", 0.039, 0.3264, 0.7544], ["F", "2i", 0.0538, 0.1779, 0.2928], ["F", "2i", 0.3749, 0.7803, 0.4735], ["F", "2i", 0.4811, 0.2674, 0.0141]], "relaxed_in": "r²SCAN+U (U = 3 eV on Cu)", "starting_structure": "a calculated one from the Alexandria database"}, "ground_state": {"method": "r²SCAN+U", "program": "our DFT code", "energy_above_hull_meV_per_atom": 76, "magnetic_order": "ferromagnetic", "kind_of_order_is_decided_in_this_method": false}, "notes_on_the_results": {"notes": ["The remaining notes are on the crystal's structure and ground state.", "The magnetic order is undecided, since the lowest states are too close to rank with confidence."]}, "run_times": {"this_property": ["Our DFT code, r²SCAN+U single point with Bader charges (12 atoms, 216 k-points, spin-polarised): 38 s on 16 vCPUs (AMD EPYC)."]}}